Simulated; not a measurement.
{"formula": "Y12Fe6Al", "space_group": "Im-3", "property": "Bader charges", "method": {"name": "r²SCAN, with Bader's analysis of the density", "program": "our DFT code", "known_error": "In our tests on over 100 crystals, our DFT code's and VASP's mean charges of an element differed by 0.01 e in the median, and by about 0.3 e at most, in perchlorates, where our DFT code's match a calculation with all the electrons."}, "notes": ["A Bader charge is not an oxidation state: in a salt it's usually smaller, and in an alloy it also counts how the atoms share the space.", "Our own script averages the atoms' charges, and gives any maximum of the density on a bond between two like atoms of a non-metal or metalloid to those atoms.", "Electrons between the atoms, as in an electride, count as an atom's unless the density has a maximum there.", "The remaining notes are on the crystal's structure and ground state.", "r²SCAN puts the magnetic metals Cr, Fe and Co too low in energy beside many of their compounds, so one that has been made can seem unstable, most of all where that element is among its competing phases.", "r²SCAN can give a metal moments that are too large, or that the real one lacks, and can choose the wrong order."], "values": {"mean_charges_e": {"Y": 1.16, "Fe": -1.78, "Al": -2.49}, "mean_basin_volumes_Å3": {"Y": 20.9, "Fe": 27.9, "Al": 45.3}, "electrons_outside_the_atoms_per_formula_unit": 0.78}, "structure": {"cell": {"a": 9.808}, "sites": [["Y", "24g", 0, 0.1925, 0.2948], ["Fe", "12e", 0.1118, 0, 0.5], ["Al", "2a", 0, 0, 0]], "relaxed_in": "r²SCAN", "starting_structure": "a calculated one from the Alexandria database"}, "ground_state": {"method": "r²SCAN", "program": "our DFT code", "energy_above_hull_meV_per_atom": 85, "magnetic_order": "ferromagnetic"}, "notes_on_the_results": {"notes": ["The density has maxima away from the nuclei, whose 0.78 electrons per formula unit belong to no atom."]}, "run_times": {"this_property": ["Our DFT code, r²SCAN single point with Bader charges (19 atoms, 6×6×6 k-mesh, spin-polarised): 22 s on 16 vCPUs (AMD EPYC)."]}}